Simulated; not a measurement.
{"formula": "YNiBi", "space_group": "F-43m", "property": "band gap", "method": {"name": "HSE06, without phonons or spin–orbit coupling, but for the values that name the coupling", "program": "dft", "known_error": "In our tests on eight compounds of Cr, Fe, Co or Ni without moments, HSE06's gap was always wider than the measured one, by 0.5 to 2.3 eV, about as much as it lay above plain r²SCAN's."}, "notes": ["The change that spin–orbit coupling makes to the gap is from HSE06 made self-consistent with it.", "The remaining notes are on the crystal's structure and ground state.", "The ground state's two gaps alone don't show whether spin–orbit coupling has inverted the bands."], "values": {"band_gap_eV": 0.31, "gap_type": "indirect", "valence_top_at": "Γ", "conduction_bottom_at": "X", "least_direct_gap_eV": 1.19, "least_direct_gap_at": "Γ", "band_gap_with_spin_orbit_eV": 0.16, "least_direct_gap_with_spin_orbit_eV": 0.86}, "structure": {"cell": {"a": 6.449}, "sites": [["Y", "4a", 0, 0, 0], ["Ni", "4c", 0.25, 0.25, 0.25], ["Bi", "4b", 0.5, 0.5, 0.5]], "relaxed_in": "r²SCAN", "starting_structure": "a calculated one from the Materials Project"}, "ground_state": {"method": "r²SCAN", "program": "dft", "energy_above_hull_meV_per_atom": 0, "band_gap_eV": 0.31, "band_gap_with_spin_orbit_eV": 0.22, "magnetic_order": "none"}, "run_times": {"this_property": ["HSE06 single point (3 atoms, 6×6×6 k-mesh): 18 s on 16 vCPUs (Intel Xeon).", "HSE06+SOC single point with band energies, 2 runs (3 atoms, 6×6×6 k-mesh): 83 s (bands at 1 k-point) and 93 s (bands at 2 k-points) on 16 vCPUs.", "Together these used 52 vCPU-minutes."]}}